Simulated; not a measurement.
{"property": "hyperfine couplings of a paramagnetic defect, as ESR and ENDOR would see them", "host": "crystalline InGaZnO₄, with Ga and Zn ordered in rows", "formula": "InGaZnO4", "defect": "an interstitial F", "symbol": "F_i", "charge": 0, "spin_S": "1/2", "method": "Every coupling is calculated by DFT, and not measured, in the plane-wave PAW program VASP 6.6.1 (a patched build), with the tensors as in Szász, Hornos, Marsman and Gali (Phys. Rev. B 88, 075202). Each is under its method's name: the screened hybrid HSE06; DD-PBE0, an unscreened hybrid with a share of 1/ε∞ = 0.247 of exact exchange (with ε∞ from r²SCAN in our DFT code); the meta-GGA r²SCAN; or the GGA PBEsol. With less exact exchange a trapped carrier tends to spread further. The cell has 168 sites, on r²SCAN's lattice from our DFT code, with the Γ point alone, a cutoff of 405 eV and the PAW files F, Ga_d_GW, In_d, O and Zn_GW. The starting structure and the spin came from an earlier search over sites, shapes and spins, in r²SCAN and HSE06 in our DFT code. HSE06 relaxed it at that spin, aiming at forces under 0.05 eV/Å. Each method was then made self-consistent at that one structure and spin, from HSE06's orbitals. The contact term includes VASP's perturbative term for the core's polarisation at F and O, which VASP finds with a GGA's potential in every method. It leaves out the frozen core's polarisation at Ga, In and Zn. The calculation is scalar-relativistic, with no spin–orbit coupling, and so has no g shift and no orbital term. It has no vibrations either. Nuclear spins, moments and abundances are from EasySpin's table, after Stone (IAEA INDC(NDS)-0658 and 0650). For Zn the quadrupole moment is from Stone's later table (INDC(NDS)-0833).", "lab_check": "For nuclei other than transition-metal guests' own, the method passed its check against 73 measured couplings of 45 centres: HSE06's median error in a coupling's size was 7%, with 65 within 30%. DD-PBE0's was 7%, r²SCAN's 10% and PBEsol's 19%. HSE06's median error in 16 measured quadrupole couplings' sizes was 8%, and 58 of 71 centres had the point group of their source's model. Signs weren't checked, and many of the measured values were read from abstracts or from others' tables. Another 8 measured centres have no finished calculation.", "known_error": "In tests in HSE06 on a few centres, the largest coupling of the atom with the most spin changed by up to 7% in a cell twice as large (5 centres, in SiC, AlN, Si₃N₄ and HfO₂), by up to 3% with a higher cutoff and finer grids (9 centres), and by under 1% when relaxed further (10). In the first two of those tests, weaker couplings changed by up to 11% and 6%. All of those were at the Γ point. For five more centres in smaller cells of InGaZnO₄, In₂O₃ and ZnO, three of them at a mean-value point, the higher cutoff and finer grids changed none by over 4%. In narrower gaps the spin reaches further, and the errors are larger: for Se⁺ in Si, in PBEsol, 512 sites on a mesh changed the nearest Si's coupling by about 20%, and a weaker one by over a factor of two. Each PAW file was tested on a few small radicals or free ions, against all-electron X2C in PySCF in the same functional, with the coupling's operator by our own code. Each isotope below has VASP's error in a for the worst test with s-like spin, and for the worst with pure p or d spin, whose a comes from polarisation alone, where there was such a test. Those errors are percentages of the all-electron HSE06 value, and a positive one lies on the side away from zero. With p or d spin, much of r²SCAN's and PBEsol's difference from HSE06 in a is this error in the core's treatment, so b and the atoms' spins compare the functionals more fairly. The field gradients weren't tested in that way. Quadrupole couplings of B, Zn, Ga, Ge and In may be somewhat off. Searching 61 defects again, with three times the random moves, found a lower state at 7 of their 183 stable charges (4%).", "definitions": "Couplings are for H = S·A·I, with the state's whole spin S, and include the sign of the isotope's magnetic moment. The isotropic part a is the contact term. The axial part b is half of the dipolar principal value of largest size, so an axial tensor has a + 2b along its axis and a − b across it. At g = 2, 28.0 MHz splits a line by 1 mT. Vzz is the electric field gradient's principal value of largest size, and η is |Vxx − Vyy|/|Vzz|. In the methods other than HSE06, b and Vzz are from the principal values whose axes lie nearest to HSE06's. An atom's spin is the net spin, in electrons, of all the space that is nearer to it than to any other atom, so a vacancy's is shared among its neighbours. The parts by angular momentum are those within its PAW sphere, which misses much of a diffuse orbital and can take in some of a neighbour's. Places are in Å from the defect's middle. They and the axes are in the Cartesian frame of the primitive cell below. A small v is a vacancy.", "structure_in_HSE06": {"in_words": "One F lies between the sites, with 2 Zn at 1.93 Å, 1 Ga at 2.03 Å and 3 O at 2.31 to 2.33 Å.", "atoms_as_element_x_y_z_spin": ["F 0.00 0.00 0.00 0.03", "Zn 1.46 -1.27 0.07 0.00", "Zn -0.35 1.90 0.07 0.00", "Ga -1.76 -1.01 0.13 0.00", "O 1.88 1.13 0.71 0.57", "O -2.11 0.90 0.37 0.00", "O -0.29 -2.28 0.36 0.00", "O 1.48 -1.09 -1.92 0.00", "O -0.21 1.84 -1.93 0.00", "O -1.84 -1.06 -1.82 0.00", "O 1.53 -1.03 2.34 0.00", "O -0.13 1.86 2.36 0.00", "O 3.08 1.79 2.46 0.40"]}, "spin_on_all_atoms_by_element": {"HSE06": {"F": 0.03, "Ga": -0.02, "In": 0.0, "O": 0.99, "Zn": 0.01}, "DD-PBE0": {"F": 0.03, "Ga": -0.02, "In": 0.0, "O": 0.99, "Zn": 0.01}, "r²SCAN": {"F": 0.03, "Ga": -0.02, "In": 0.0, "O": 0.97, "Zn": 0.02}, "PBEsol": {"F": 0.04, "Ga": -0.01, "In": 0.0, "O": 0.94, "Zn": 0.03}}, "isotopes": {"¹⁹F": {"I": "1/2", "γ/2π_MHz/T": 40.078, "natural_abundance_percent": 100.0, "tests_on_radicals": {"with s-like spin": {"all_electron_a_in_HSE06_MHz": 999, "VASP's_error_percent": {"HSE06": -1, "r²SCAN": 7, "PBEsol": 0}}, "with pure p spin": {"all_electron_a_in_HSE06_MHz": 153, "VASP's_error_percent": {"HSE06": 32, "r²SCAN": 205, "PBEsol": 59}}, "VASP's_error_in_b_in_HSE06_percent": 1}}, "¹⁷O": {"I": "5/2", "γ/2π_MHz/T": -5.774, "Q_barn": -0.0256, "natural_abundance_percent": 0.038, "tests_on_radicals": {"with s-like spin": {"all_electron_a_in_HSE06_MHz": -275, "VASP's_error_percent": {"HSE06": 3, "r²SCAN": 15, "PBEsol": 6}}, "with pure p spin": {"all_electron_a_in_HSE06_MHz": -58.8, "VASP's_error_percent": {"HSE06": 5, "r²SCAN": 69, "PBEsol": 19}}, "VASP's_error_in_b_in_HSE06_percent": 2}}, "⁶⁹Ga": {"I": "3/2", "γ/2π_MHz/T": 10.248, "Q_barn": 0.171, "natural_abundance_percent": 60.108, "tests_on_radicals": {"with s-like spin": {"all_electron_a_in_HSE06_MHz": 1783, "VASP's_error_percent": {"HSE06": -1, "r²SCAN": -3, "PBEsol": 0}}, "with pure p spin": {"all_electron_a_in_HSE06_MHz": -310, "VASP's_error_percent": {"HSE06": 22, "r²SCAN": 31, "PBEsol": 5}}, "VASP's_error_in_b_in_HSE06_percent": -2}}, "⁶⁷Zn": {"I": "5/2", "γ/2π_MHz/T": 2.669, "Q_barn": 0.122, "natural_abundance_percent": 4.1, "tests_on_radicals": {"with s-like spin": {"all_electron_a_in_HSE06_MHz": 577, "VASP's_error_percent": {"HSE06": -2, "r²SCAN": -1, "PBEsol": 0}}, "VASP's_error_in_b_in_HSE06_percent": 3}}, "¹¹⁵In": {"I": "9/2", "γ/2π_MHz/T": 9.386, "Q_barn": 0.77, "natural_abundance_percent": 95.71, "tests_on_radicals": {"with s-like spin": {"all_electron_a_in_HSE06_MHz": 3007, "VASP's_error_percent": {"HSE06": -3, "r²SCAN": 0, "PBEsol": 1}}, "with pure p spin": {"all_electron_a_in_HSE06_MHz": -489, "VASP's_error_percent": {"HSE06": -3, "r²SCAN": 2, "PBEsol": -2}}, "VASP's_error_in_b_in_HSE06_percent": 0}}}, "about_the_shells": "No symmetry was imposed on the runs. The approximate point group has those of the crystal's operations that keep the nearby atoms within 0.07 Å (0.2 Å in a flexible network, if its bonds match), and the main spins and their couplings within 15%, in HSE06 or on a mesh if one was run. Spins and tensors are averaged over it, since the supercell and its k-point often have less symmetry than the defect. Where they split like nuclei by more than that, the group found is too low. A shell is the nuclei of one element that lie about as far from the defect's middle and whose principal values match within about 5% of the largest, by symmetry or by chance. Its values are their mean, and its place, neighbours and axis are those of one of them. Only the defect's own atoms, those with the most spin and the most strongly coupled are given, and none that lies nearly as close to the defect's image in the next cell. The values are for one frozen structure, whose spin can be gathered on fewer atoms than ESR finds. A real centre that hops or tunnels between like distortions shows their average, and one on another of the host's sites may differ.", "approximate_point_group": "Cs", "shells": [{"nucleus": "¹⁹F", "count": 1, "role": "the defect's own", "place_Å": "0.00 0.00 0.00", "from_the_nearest_atom_with_the_most_spin_Å": 2.31, "neighbours": "2 Zn at 1.93 Å and 1 Ga at 2.03 Å", "spin_on_each_atom": {"HSE06": 0.027, "DD-PBE0": 0.027, "r²SCAN": 0.032, "PBEsol": 0.036}, "spin_in_its_sphere_in_HSE06": {"s": 0.001, "p": 0.026}, "isotropic_a_MHz": {"HSE06": 94.0, "DD-PBE0": 94.6, "r²SCAN": 99.9, "PBEsol": 73.5}, "core's_part_of_a_in_HSE06_MHz": -37.7, "axial_b_MHz": {"HSE06": 57.7, "DD-PBE0": 57.6, "r²SCAN": 65.7, "PBEsol": 70.5}, "principal_values_in_HSE06_MHz": [209, 36.4, 36.3], "axis_of_b_in_HSE06": "0.85 0.49 0.19"}, {"nucleus": "¹⁷O", "count": 1, "role": "the one with the most spin in HSE06", "place_Å": "1.88 1.13 0.71", "neighbours": "2 Ga at 1.81 to 2.00 Å", "spin_on_each_atom": {"HSE06": 0.566, "DD-PBE0": 0.566, "r²SCAN": 0.528, "PBEsol": 0.479}, "spin_in_its_sphere_in_HSE06": {"s": 0.008, "p": 0.489}, "isotropic_a_MHz": {"HSE06": -33.7, "DD-PBE0": -32.6, "r²SCAN": -66.2, "PBEsol": -20.4}, "core's_part_of_a_in_HSE06_MHz": 80.3, "axial_b_MHz": {"HSE06": -92.6, "DD-PBE0": -92.7, "r²SCAN": -86.6, "PBEsol": -76.4}, "principal_values_in_HSE06_MHz": [-219, 59.1, 58.6], "axis_of_b_in_HSE06": "0.59 0.34 0.74", "quadrupole_coupling_eQVzz/h_MHz": {"HSE06": -8.57, "DD-PBE0": -8.59, "r²SCAN": -7.56, "PBEsol": -6.4}, "η_in_HSE06": 0.8}, {"nucleus": "¹⁷O", "count": 1, "place_Å": "3.08 1.79 2.46", "from_the_nearest_atom_with_the_most_spin_Å": 2.22, "neighbours": "1 Ga at 1.90 Å and 2 Zn at 1.99 Å", "spin_on_each_atom": {"HSE06": 0.4, "DD-PBE0": 0.4, "r²SCAN": 0.396, "PBEsol": 0.386}, "spin_in_its_sphere_in_HSE06": {"s": 0.011, "p": 0.349}, "isotropic_a_MHz": {"HSE06": -66.0, "DD-PBE0": -65.2, "r²SCAN": -79.9, "PBEsol": -42.6}, "core's_part_of_a_in_HSE06_MHz": 57.6, "axial_b_MHz": {"HSE06": -66.7, "DD-PBE0": -66.7, "r²SCAN": -65.6, "PBEsol": -61.9}, "principal_values_in_HSE06_MHz": [-199, 0.82, 0.64], "axis_of_b_in_HSE06": "0.40 0.23 0.89", "quadrupole_coupling_eQVzz/h_MHz": {"HSE06": -5.2, "DD-PBE0": -5.2, "r²SCAN": -4.92, "PBEsol": -4.58}, "η_in_HSE06": 0.12}, {"nucleus": "⁶⁹Ga", "count": 1, "place_Å": "1.45 0.84 2.65", "from_the_nearest_atom_with_the_most_spin_Å": 2.0, "neighbours": "5 O at 1.90 to 2.00 Å", "spin_on_each_atom": {"HSE06": -0.012, "DD-PBE0": -0.012, "r²SCAN": -0.01, "PBEsol": -0.007}, "spin_in_its_sphere_in_HSE06": {"s": -0.007, "p": -0.009, "d": 0.001}, "isotropic_a_MHz": {"HSE06": -117, "DD-PBE0": -117, "r²SCAN": -101, "PBEsol": -77.5}, "axial_b_MHz": {"HSE06": -2.82, "DD-PBE0": -2.83, "r²SCAN": -2.2, "PBEsol": -1.08}, "principal_values_in_HSE06_MHz": [-123, -116, -113], "axis_of_b_in_HSE06": "0.72 0.41 -0.56", "quadrupole_coupling_eQVzz/h_MHz": {"HSE06": 10.5, "DD-PBE0": 10.5, "r²SCAN": 10.4, "PBEsol": 10.8}, "η_in_HSE06": 0.55}, {"nucleus": "⁶⁹Ga", "count": 1, "place_Å": "3.32 1.93 -0.04", "from_the_nearest_atom_with_the_most_spin_Å": 1.81, "neighbours": "4 O at 1.81 to 1.86 Å", "spin_on_each_atom": {"HSE06": -0.009, "DD-PBE0": -0.009, "r²SCAN": -0.008, "PBEsol": -0.004}, "spin_in_its_sphere_in_HSE06": {"s": -0.004, "p": -0.007, "d": 0.002}, "isotropic_a_MHz": {"HSE06": -78.9, "DD-PBE0": -78.6, "r²SCAN": -71.2, "PBEsol": -50.1}, "axial_b_MHz": {"HSE06": 1.49, "DD-PBE0": 1.51, "r²SCAN": 1.3, "PBEsol": 1.9}, "principal_values_in_HSE06_MHz": [-80.8, -79.9, -75.9], "axis_of_b_in_HSE06": "0.84 0.49 -0.23", "quadrupole_coupling_eQVzz/h_MHz": {"HSE06": 17.4, "DD-PBE0": 17.5, "r²SCAN": 17.4, "PBEsol": 17.9}, "η_in_HSE06": 0.07}, {"nucleus": "⁶⁷Zn", "count": 2, "place_Å": "3.17 3.77 2.67", "from_the_nearest_atom_with_the_most_spin_Å": 3.53, "neighbours": "4 O at 1.96 to 1.99 Å", "spin_on_each_atom": {"HSE06": 0.004, "DD-PBE0": 0.004, "r²SCAN": 0.007, "PBEsol": 0.011}, "spin_in_its_sphere_in_HSE06": {"s": -0.002, "p": -0.001, "d": 0.006}, "isotropic_a_MHz": {"HSE06": -8.34, "DD-PBE0": -8.22, "r²SCAN": -9.95, "PBEsol": -8.43}, "axial_b_MHz": {"HSE06": 0.83, "DD-PBE0": 0.83, "r²SCAN": 1.08, "PBEsol": 1.19}, "principal_values_in_HSE06_MHz": [-9.95, -8.38, -6.69], "quadrupole_coupling_eQVzz/h_MHz": {"HSE06": 5.4, "DD-PBE0": 5.42, "r²SCAN": 5.8, "PBEsol": 5.94}, "η_in_HSE06": 0.98}, {"nucleus": "⁶⁹Ga", "count": 1, "place_Å": "-1.76 -1.01 0.13", "from_the_nearest_atom_with_the_most_spin_Å": 4.26, "neighbours": "5 O at 1.94 to 2.11 Å and 1 F at 2.03 Å", "spin_on_each_atom": {"HSE06": 0.0, "DD-PBE0": 0.0, "r²SCAN": 0.0, "PBEsol": 0.001}, "spin_in_its_sphere_in_HSE06": {"d": 0.001}, "isotropic_a_MHz": {"HSE06": -7.77, "DD-PBE0": -7.69, "r²SCAN": -9.12, "PBEsol": -7.61}, "axial_b_MHz": {"HSE06": 0.44, "DD-PBE0": 0.45, "r²SCAN": 0.53, "PBEsol": 0.61}, "principal_values_in_HSE06_MHz": [-8.31, -8.1, -6.89], "axis_of_b_in_HSE06": "0.86 0.50 -0.05", "quadrupole_coupling_eQVzz/h_MHz": {"HSE06": 6.16, "DD-PBE0": 6.19, "r²SCAN": 6.03, "PBEsol": 5.87}, "η_in_HSE06": 0.35}, {"nucleus": "¹¹⁵In", "count": 1, "place_Å": "3.16 1.82 5.65", "from_the_nearest_atom_with_the_most_spin_Å": 5.15, "neighbours": "6 O at 2.16 to 2.25 Å", "spin_on_each_atom": {"HSE06": -0.001, "DD-PBE0": -0.001, "r²SCAN": -0.001, "PBEsol": -0.001}, "spin_in_its_sphere_in_HSE06": {"p": -0.001}, "isotropic_a_MHz": {"HSE06": -7.87, "DD-PBE0": -7.69, "r²SCAN": -8.87, "PBEsol": -9.37}, "axial_b_MHz": {"HSE06": 0.09, "DD-PBE0": 0.08, "r²SCAN": 0.13, "PBEsol": 0.13}, "principal_values_in_HSE06_MHz": [-7.97, -7.94, -7.69], "axis_of_b_in_HSE06": "0.84 0.48 0.25", "quadrupole_coupling_eQVzz/h_MHz": {"HSE06": 207, "DD-PBE0": 207, "r²SCAN": 197, "PBEsol": 200}, "η_in_HSE06": 0.49}], "agreement_between_methods": {"about": "Each is against HSE06. The overlap is 1 − Σ|s − s′|/Σ(|s| + |s′|) over all atoms, and is 1 where their spins are the same. The counts and the mean are over the shells above that have a principal value of 5 MHz or more in HSE06, and the mean is of the changes' sizes, in the principal value whose axis lies nearest to that of HSE06's largest. DD-PBE0 has nearly HSE06's share of exact exchange in this host, so their agreement is little test.", "DD-PBE0": {"overlap_of_the_atoms'_spins": 1.0, "shells_with_the_same_sign_of_a": "8 of 8", "same_strongest_shell": true, "mean_change_in_the_largest_principal_value_percent": 1}, "r²SCAN": {"overlap_of_the_atoms'_spins": 0.96, "shells_with_the_same_sign_of_a": "8 of 8", "same_strongest_shell": true, "mean_change_in_the_largest_principal_value_percent": 14}, "PBEsol": {"overlap_of_the_atoms'_spins": 0.91, "shells_with_the_same_sign_of_a": "8 of 8", "same_strongest_shell": false, "mean_change_in_the_largest_principal_value_percent": 19}}, "host_crystal": {"space_group": "P2/m", "primitive_cell_Å": ["6.6346 0.0248 0.0275", "-1.6479 2.8543 0.0000", "1.6985 0.9806 8.6074"], "supercell_matrix": [[-2, -3, 1], [0, 3, -1], [-1, -3, -1]], "nearest_image_Å": 13.2}, "run_times": ["a rough start in PBEsol or PBEsol+U, an HSE06 relaxation, and the couplings in HSE06 and then in the three other methods, in VASP (169 atoms): 6,320 s on 32 vCPUs (AMD EPYC)."]}